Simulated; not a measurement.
{"material": "Fm-3m VH₂(110) on P-3m1 Ag₂F(01-11)", "family": "joints between two conductors", "design": {"substrate": "Ag2F", "film": "VH2", "fit": 1}, "method": "One abrupt interface between two stoichiometric slabs in vacuum, at 0 K, with the film strained to the substrate. Indices are on the axes of each space group's standard setting. Each crystal was relaxed beforehand in r²SCAN+rVV10 in VASP. The learned potential PET-MAD ranked its faces and endings, and with D3 chose the arrangement, and but for magnetic metals and some other magnets set the film's thinning and inner displacements and each slab's far face, which DFT holds as they are. r²SCAN+rVV10 in our DFT code (PAW, 480 eV, dipole correction) relaxed up to 6 Å on each side of the interface, and the same atoms of each slab alone, for up to three pairs of endings. The values are those of the pair with the highest work of separation less the cost of its two cuts, which is the potential's less what the bare slabs gain in DFT.", "check_against_measurements": {"summary": "The works were compared with published values for 30 pairs. The 6 pairs of solid elements, whose values rest on estimated surface energies, were 0.27 J/m² off (root mean square), but the 24 of a metal on a carbide, nitride or boride, mostly measured as liquid drops and then raised by 28% (the median by which the solid metals' calculated surface energies exceed their liquids' measured surface tensions), were 1.3 J/m² too high on average, and their differences hardly beat predicting none (1.15 against 1.26 J/m²). The work functions of 41 faces, nearly all of elements, were 0.31 eV off, and 0.11 eV too low on average. Works between other compounds, and the distance, are unchecked. About a fifth of the library was added after this comparison: most of its magnets, ordered alloys and semimetals, every crystal of over 24 atoms, and those with Pr, Nd or a noble gas.", "properties": {"work of separation": {"bar": "missed, with an error in a change of 1.18 J/m², against a bar of 0.45 and 1.44 for predicting no change", "least_change_taken_as_resolved": "1.45 J/m²"}, "contact potential": {"bar": "missed, with an error in a change of 0.41 eV, against a bar of 0.30 and 0.82 for predicting no change", "least_change_taken_as_resolved": "0.45 eV"}}}, "warnings": ["VH₂ is taken to have no magnetic order, and so has no spin here, whether or not r²SCAN would give it a moment.", "Nothing tests how far the two crystals would react in time, or whether this interface could be grown. Other faces, endings or oxygen contents can give very different values."], "substrate": {"formula": "Ag2F", "space_group": "P-3m1", "lattice_lengths_A": [2.97, 2.97, 5.714], "face": "(01-11)", "cells_in_the_ending": 1, "outer_planes_before_relaxing": "Ag₂F, Ag₂F at 2.4 Å", "on_the_relaxed_bare_face": "each element's outermost atom lies at a depth of 0.0 Å for F and 0.1 Å for Ag", "bare_work_function_eV": 4.71}, "film": {"formula": "VH2", "space_group": "Fm-3m", "lattice_lengths_A": [4.182, 4.182, 4.182], "face": "(110)", "cells_in_the_ending": 1, "outer_planes_before_relaxing": "VH₂, VH₂ at 1.5 Å, VH₂ at 3.0 Å", "on_the_relaxed_bare_face": "each element's outermost atom lies at a depth of 0.0 Å for H and 0.4 Å for V", "note": "The lattice lengths are the unstrained crystal's, and the bare levels the strained film's.", "bare_work_function_eV": 3.91}, "fit": "3 cells of VH₂(110) on 2 of Ag₂F(01-11), with [1-10] along [2-1-10], in 37.2 Å² and 93 atoms; the film is strained by +0.4% and −0.1% in the plane and −0.1% along its normal", "values": {"work_of_separation_J_per_m2": 1.89, "shortest_distance_across_A": 1.98, "contact_potential_eV": -0.8}, "standard_errors": {}, "definitions": {"work_of_separation_J_per_m2": "The energy to part the interface into two relaxed slabs, with the film still strained.", "shortest_distance_across_A": "The shortest distance between an atom of the substrate and one of the film.", "contact_potential_eV": "The film's work function less the substrate's, on the bare faces that join."}, "search": ["the learned potential PET-MAD, with D3's dispersion, relaxed 32 placings, and has a work of separation of 2.18 J/m² for this one", "Ag₂F ends, before relaxing and in one cell of its face, in Ag₂F, Ag₂F at 2.4 Å", "VH₂ ends, before relaxing and in one cell of its face, in VH₂, VH₂ at 1.5 Å, VH₂ at 3.0 Å"], "other_endings": [], "bonding": "shortest distance across 1.98 Å (V–F, the film's atom first); contacts within 1.17 times their covalent radii and 0.7 Å of both atoms' shortest: V–F 5.4 per nm² at 1.98–1.99 Å, V–Ag 5.4 per nm² at 2.77–2.86 Å", "structure": {"cell_A": [[2.97, 0.0, 0.0], [0.0, 12.532, 0.0], [0.0, 0.0, 34.56]], "symbols": "Ag F Ag Ag F Ag Ag F Ag Ag F Ag Ag F Ag Ag F Ag Ag F Ag Ag F Ag Ag F Ag Ag F Ag V H H V H H V H H V H H V H H V H H V H H V H H V H H V H H V H H V H H V H H V H H V H H V H H V H H V H H V H H V H H V H H", "substrate_atoms": 30, "positions_from_the_learned_potential_A": [[1.49, 6.08, 7.05], [0.0, 4.15, 6.91], [1.48, 2.23, 7.13], [0.0, 5.1, 9.37], [1.49, 3.2, 9.46], [2.96, 1.24, 9.49], [1.48, 4.06, 11.72], [0.0, 2.11, 11.78], [1.48, 0.16, 11.84], [2.96, 3.07, 14.0], [1.39, 1.05, 14.24], [1.54, 5.47, 14.13], [1.42, 2.21, 16.34], [2.52, 0.31, 17.12], [0.09, 4.49, 16.39], [0.0, 12.35, 7.05], [1.49, 10.41, 6.91], [2.96, 8.5, 7.13], [1.49, 11.37, 9.37], [0.0, 9.47, 9.46], [1.48, 7.5, 9.49], [0.0, 10.33, 11.72], [1.48, 8.38, 11.78], [2.97, 6.43, 11.84], [1.5, 9.33, 14.09], [0.16, 7.35, 14.48], [2.91, 11.69, 14.19], [0.09, 8.45, 16.55], [2.01, 6.42, 17.16], [1.36, 10.81, 16.51], [2.3, 9.65, 27.23], [0.82, 8.64, 27.65], [0.81, 6.48, 27.65], [0.8, 7.57, 26.17], [2.29, 6.63, 26.02], [2.29, 8.5, 26.01], [2.29, 9.66, 24.62], [0.8, 8.6, 24.64], [0.8, 6.54, 24.64], [0.8, 7.57, 23.17], [2.29, 6.53, 23.17], [2.29, 8.61, 23.17], [2.29, 9.66, 21.71], [0.8, 8.63, 21.73], [0.78, 6.5, 21.73], [0.76, 7.57, 20.28], [2.23, 6.56, 20.3], [2.25, 8.58, 20.28], [2.29, 9.65, 18.91], [0.79, 8.57, 18.76], [0.62, 6.53, 18.9], [2.3, 5.47, 27.23], [0.82, 4.47, 27.65], [0.81, 2.3, 27.65], [0.8, 3.39, 26.17], [2.29, 2.45, 26.02], [2.29, 4.33, 26.01], [2.29, 5.48, 24.62], [0.8, 4.42, 24.64], [0.8, 2.36, 24.64], [0.8, 3.39, 23.17], [2.29, 2.35, 23.17], [2.29, 4.43, 23.17], [2.27, 5.47, 21.7], [0.78, 4.41, 21.67], [0.82, 2.36, 21.66], [0.8, 3.39, 20.11], [2.3, 2.37, 20.24], [2.26, 4.39, 20.26], [2.08, 5.5, 18.87], [0.62, 4.45, 18.58], [0.95, 2.33, 18.57], [2.3, 1.29, 27.23], [0.82, 0.29, 27.65], [0.81, 10.66, 27.65], [0.8, 11.74, 26.17], [2.29, 10.8, 26.02], [2.29, 0.15, 26.01], [2.29, 1.3, 24.62], [0.8, 0.24, 24.64], [0.8, 10.72, 24.64], [0.8, 11.75, 23.17], [2.29, 10.7, 23.17], [2.29, 0.26, 23.17], [2.3, 1.32, 21.69], [0.82, 0.28, 21.72], [0.8, 10.69, 21.72], [0.84, 11.75, 20.26], [2.32, 10.74, 20.28], [2.33, 0.23, 20.27], [2.46, 1.28, 18.83], [0.95, 0.24, 18.87], [0.82, 10.73, 18.74]], "relaxed_positions_A": [[1.49, 6.08, 7.05], [0.0, 4.15, 6.91], [1.48, 2.23, 7.13], [0.0, 5.1, 9.37], [1.49, 3.2, 9.46], [2.96, 1.24, 9.49], [1.48, 4.06, 11.72], [0.0, 2.11, 11.78], [1.48, 0.16, 11.84], [2.97, 3.08, 13.99], [1.39, 1.01, 14.18], [1.54, 5.46, 14.12], [1.47, 2.23, 16.28], [2.51, 0.32, 17.12], [0.11, 4.51, 16.36], [0.0, 12.35, 7.05], [1.49, 10.41, 6.91], [2.96, 8.5, 7.13], [1.49, 11.37, 9.37], [0.0, 9.47, 9.46], [1.48, 7.5, 9.49], [0.0, 10.33, 11.72], [1.48, 8.38, 11.78], [2.97, 6.43, 11.84], [1.48, 9.33, 14.08], [0.11, 7.37, 14.43], [2.9, 11.66, 14.19], [-0.01, 8.46, 16.51], [2.01, 6.43, 17.16], [1.33, 10.8, 16.52], [2.3, 9.66, 27.27], [0.82, 8.65, 27.7], [0.81, 6.49, 27.7], [0.8, 7.58, 26.21], [2.29, 6.64, 26.06], [2.29, 8.51, 26.06], [2.29, 9.67, 24.67], [0.8, 8.61, 24.68], [0.8, 6.55, 24.68], [0.81, 7.58, 23.22], [2.29, 6.54, 23.22], [2.29, 8.62, 23.22], [2.29, 9.67, 21.76], [0.81, 8.64, 21.77], [0.78, 6.53, 21.76], [0.77, 7.6, 20.3], [2.23, 6.57, 20.32], [2.26, 8.6, 20.31], [2.35, 9.66, 18.94], [0.84, 8.56, 18.73], [0.6, 6.53, 18.91], [2.3, 5.48, 27.27], [0.82, 4.48, 27.7], [0.81, 2.31, 27.7], [0.8, 3.4, 26.21], [2.29, 2.46, 26.06], [2.29, 4.34, 26.06], [2.29, 5.49, 24.67], [0.8, 4.43, 24.68], [0.8, 2.37, 24.68], [0.81, 3.4, 23.22], [2.29, 2.36, 23.22], [2.29, 4.44, 23.22], [2.26, 5.48, 21.74], [0.78, 4.4, 21.69], [0.83, 2.39, 21.69], [0.8, 3.39, 20.11], [2.3, 2.38, 20.23], [2.27, 4.4, 20.26], [2.07, 5.52, 18.92], [0.6, 4.48, 18.52], [0.96, 2.3, 18.51], [2.3, 1.3, 27.27], [0.82, 0.3, 27.7], [0.81, 10.67, 27.7], [0.8, 11.76, 26.21], [2.29, 10.82, 26.06], [2.29, 0.16, 26.06], [2.29, 1.31, 24.67], [0.8, 0.25, 24.68], [0.8, 10.73, 24.68], [0.81, 11.76, 23.22], [2.29, 10.71, 23.22], [2.29, 0.27, 23.22], [2.31, 1.32, 21.74], [0.83, 0.28, 21.76], [0.81, 10.7, 21.77], [0.84, 11.74, 20.3], [2.33, 10.74, 20.3], [2.34, 0.23, 20.31], [2.45, 1.26, 18.88], [0.96, 0.26, 18.88], [0.87, 10.75, 18.72]], "largest_force_eV_per_A": 0.041}, "run_times": ["structure search with the learned potential PET-MAD and D3 (93 atoms): 184 s on 16 vCPUs (AMD EPYC).", "r²SCAN+rVV10 relaxation of a slab in our DFT code, 3 runs (30 to 93 atoms): 26 to 102 s each on 16 vCPUs (AMD EPYC).", "r²SCAN+rVV10 single point of a slab in our DFT code, 3 runs (30 to 93 atoms): 51 to 181 s each on 16 vCPUs (AMD EPYC)."]}